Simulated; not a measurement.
{"formula": "Sr2InSn5", "space_group": "Immm", "property": "electric field gradients and quadrupole couplings", "method": {"name": "r²SCAN", "program": "dft", "known_error": "In our tests on 74 crystals, 83 quadrupole couplings of various elements lay typically 10% from the measured ones, and within 25% four times in five, though small ones can be far off."}, "notes": ["The gradients are for atoms at rest. Vzz is the tensor's principal value of largest size. A coupling is the size of eQVzz/h, for the isotope's tabulated quadrupole moment Q (Stone, IAEA, INDC(NDS)-0833, 2021). A site's number counts its element's sites in the structure's order.", "Spin–orbit coupling is left out, which can move the gradients at and beside In and Sn. In our tests it moved some heavy elements' by next to nothing, and Bi's in Bi₂Se₃ by over half.", "The remaining notes are on the crystal's structure and ground state.", "r²SCAN puts grey tin, the reference for Sn, about 0.1 eV per atom too far below white tin, the metal (against the real difference in Mehl et al., arXiv:2010.07168). So a metal's formation energy can be about 0.1 eV too high for each Sn atom, as our fit to measured intermetallics also finds, with a wide scatter. That changes its energy above the hull only where elemental Sn is a competing phase."], "caution": "Some of these results are doubtful; see the notes after them.", "structure": {"cell": {"a": 6.322, "b": 6.71, "c": 10.772}, "sites": [["Sr", "4g", 0, 0.2517, 0], ["In", "2b", 0, 0.5, 0.5], ["Sn", "2c", 0.5, 0.5, 0], ["Sn", "8m", 0.2504, 0, 0.2482]], "relaxed_in": "r²SCAN", "starting_structure": "a calculated one from the Alexandria database"}, "values": {"sites": {"Sr": {"Vzz_1e21_V_per_m2": 6.77, "asymmetry": 0.11, "isotope": "87Sr", "quadrupole_coupling_size_MHz": 49.9, "highest_NQR_line_MHz": 8.31}, "In": {"Vzz_1e21_V_per_m2": -6.67, "asymmetry": 0.57, "Vzz_axis": "along a", "isotope": "115In", "quadrupole_coupling_size_MHz": 124, "highest_NQR_line_MHz": 20.2}, "Sn1": {"Vzz_1e21_V_per_m2": 11.3, "asymmetry": 0.3}, "Sn2": {"Vzz_1e21_V_per_m2": -13.1, "asymmetry": 0.41}}}, "ground_state": {"method": "r²SCAN", "program": "dft", "energy_above_hull_meV_per_atom": 123, "magnetic_order": "none"}, "notes_on_the_results": {"notes": ["By Löwdin's projections, In's p orbital along the axis of Vzz holds 0.74 electrons, and the two across it 0.61 each on average. These counts move charge from anions to cations, so they compare only between sites with like neighbours, and to about 0.03 electron. In our tests an imbalance of under 0.2 electron followed the gradient poorly.", "At Sr, Sn1 and Sn2, a coarser mesh of k-points may change the gradient by up to a quarter, or by 0.04 × 10²¹ V/m² where it is small."]}, "run_times": {"this_property": ["r²SCAN single point with electric field gradients, 2 runs (8 atoms): 10 s (800 k-points) and 19 s (1,944 k-points) on 16 vCPUs (AMD EPYC).", "r²SCAN single point (8 atoms, 432 k-points): 28 s on 4 vCPUs (AMD EPYC).", "Together these used 9.6 vCPU-minutes."]}}